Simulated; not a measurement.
{"formula": "MnZrS4", "space_group": "P2/m", "property": "band gap", "method": {"name": "HSE06, without phonons or spin–orbit coupling", "program": "dft", "known_error": "In our tests on 44 magnetic insulators of 3d metals, HSE06 missed the measured gap, mostly an edge of absorption, by 0.7 eV on average, and was usually too wide."}, "notes": ["Whether the gap is direct is judged in the zone of the magnetic cell, which is twice as large as the crystal's primitive cell and folds its bands.", "HSE06 can hold up moments and open a false gap in a compound that is really a metal, as many with one d electron or a mixed valence are.", "The remaining notes are on the crystal's structure and ground state.", "r²SCAN+rVV10 can choose the wrong magnetic order, or give one to a crystal that really has none."], "values": {"band_gap_eV": 0.72, "gap_type": "indirect", "least_direct_gap_eV": 1.17}, "structure": {"cell": {"a": 6.035, "b": 3.533, "c": 5.752, "beta": 89.4}, "sites": [["Mn", "1a", 0, 0, 0], ["Zr", "1e", 0.5, 0.5, 0], ["S", "2m", 0.312, 0, 0.2514], ["S", "2n", 0.1443, 0.5, 0.765]], "relaxed_in": "r²SCAN+rVV10", "starting_structure": "a calculated one from the Alexandria database"}, "ground_state": {"method": "r²SCAN+rVV10", "program": "dft", "energy_above_hull_meV_per_atom": 106, "band_gap_eV": 0.48, "magnetic_order": "antiferromagnetic"}, "run_times": {"this_property": ["HSE06 single point with band energies, 2 runs (12 atoms, 30 k-points, bands at 10 k-points, spin-polarised): 36 to 37 s each on 16 vCPUs (AMD EPYC).", "PBEsol+U single point, 6 runs (12 atoms, 12 k-points, spin-polarised): 6 to 9 s each on 4 vCPUs, summing to 44 s.", "PBEsol+U search for the lowest filling of the orbitals (12 atoms, 12 k-points, spin-polarised, light settings): 6 s on 4 vCPUs (Intel Xeon).", "Together these used 23 vCPU-minutes."]}}